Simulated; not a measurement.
{"formula": "RbCm2F8", "space_group": "C2/m", "property": "magnetic ground state among collinear orders", "method": {"name": "r²SCAN", "program": "dft", "known_error": "On compounds of Ce, Yb and the actinides in our tests, it told rightly whether a magnet has a net moment or is an antiferromagnet in 29 of 41, and gave moments to 30 of 43 that have no magnetic order."}, "notes": ["The moments are spins alone, and a site's is that within a sphere whose radius is about 0.4 of its atom's shortest bond.", "The values with spin–orbit coupling rest on a further run, with no atom moved and the spins started along c. All the others leave it out.", "The polarisation is averaged over about 0.1 eV.", "Nearly all the compounds of Cm from which the hull is built are copies of like elements' compounds, so a missing competing phase is likelier than usual.", "A partly filled 5f shell has several states in r²SCAN, and a calculation can end in one that is up to 0.1 eV per atom above the lowest, with another gap and another ranking of the magnetic orders.", "The moments on curium are the spins alone, without the orbital moment, which opposes the spin and is usually as large or larger. The real moments on curium, and their order, may be quite different, or they may vanish.", "r²SCAN can choose the wrong magnetic order in a metal."], "caution": "Some of these results are doubtful; see the notes after them.", "values": {"magnetic_order": "ferromagnetic", "kind_of_order_is_decided_in_this_method": false, "net_moment_μB_per_formula_unit": 13.0, "magnetisation_T": 0.89, "site_moments_μB": {"Cm": 6.04}, "spin_polarisation_at_fermi_level_percent": 100, "whole_band_gap_of_the_insulating_spin_eV": 5.53, "with_spin_orbit": {"sizes_of_spin_moments_μB": {"Cm": 5.82}, "net_spin_moment_μB_per_formula_unit": 12.63}, "without_it_on_the_same_k_points": {"sizes_of_spin_moments_μB": {"Cm": 6.04}, "net_spin_moment_μB_per_formula_unit": 13.0}, "list_of_orders": [{"order": "parallel spins", "energy_meV_per_magnetic_atom": 0}, {"order": "spins opposed in all of the Cm–Cm pairs at 3.83 Å, none at 3.91 Å and none at 4.41 Å", "energy_meV_per_magnetic_atom": 2.5}, {"order": "spins opposed in none of the Cm–Cm pairs at 3.83 Å, none at 3.91 Å and all at 4.41 Å", "energy_meV_per_magnetic_atom": 3.6}, {"order": "spins opposed in all of the Cm–Cm pairs at 3.83 Å, none at 3.91 Å and all at 4.41 Å", "energy_meV_per_magnetic_atom": 3.8}]}, "structure": {"cell": {"a": 7.103, "b": 10.918, "c": 4.415, "beta": 97.98}, "sites": [["Rb", "2a", 0, 0, 0], ["Cm", "4h", 0, 0.3245, 0.5], ["F", "4g", 0, 0.2702, 0], ["F", "4i", 0.3982, 0, 0.2395], ["F", "8j", 0.1893, 0.1472, 0.5656]], "relaxed_in": "r²SCAN", "starting_structure": "a guess, made by putting other elements into another crystal's structure, with its cell estimated from like compounds, by learned potentials and a fit to DFT's volumes"}, "ground_state": {"method": "r²SCAN", "program": "dft", "energy_above_hull_meV_per_atom": 0}, "notes_on_the_results": {"notes": ["By their coarse meshes of k-points, the list's energies can be several meV off.", "The magnetic order is undecided, since the lowest states are too close to rank with confidence. One of them has opposed spins and no net moment, and the values are for another. The pairs that F bridges at over 140° are Cm–F–Cm at 4.41 Å (150°).", "This is the lowest state found from 13 collinear starts. The list's distances and energies, per Cm, are from rougher runs with fewer k-points, on the structure relaxed from parallel spins. With the full k-points, and relaxed only where that promised a gain, the best other state lies 2.5 meV per Cm higher. The list leaves out further states, from +7.6 up.", "The ground state's Fermi level lies about 0.2 eV below a gap of about 3.7 eV, with 1 hole between them for every 11 atoms. It is a half-metal, with its gap in the minority spin. r²SCAN puts the filled 5f levels of curium too high and the empty ones too low, which can close a gap, and then makes its magnetic order and spin polarisation unreliable. Such salts are usually insulators, so the real crystal may well have a gap."]}}